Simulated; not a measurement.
{"film": "amorphous In–Ga–Zn oxide (In:Ga:Zn = 4:1:1)", "defect": "none", "method": "Plane-wave PAW DFT in VASP 6.6.1, with the potentials In_d, Ga_d_GW, Zn, O and H, at 450 eV, in a periodic amorphous cell of about 72 metal atoms, made self-consistent at the one k-point (¼, ¼, ¼). Each run begins with a rough one in PBEsol, which in a charged cell gives a BRMIX warning, as it starts from neutral atoms. Every run is a single point at a structure that r²SCAN relaxed in our DFT code, in a cell that a learned potential had quenched. r²SCAN and LAK are meta-GGAs, and HSE06 is a screened hybrid. A shift is a core electron's binding energy, as XPS sees it, less its element's mean in the perfect cell. An initial-state shift has no hole, and is that of the depth of r²SCAN's 1s level, for the metals too. A shift with the hole comes from the cost in total energy of taking an electron from one atom's O 1s, In 3d, Ga 2p or Zn 2p shell and out of the cell, while the valence electrons relax, without spin, and the atoms and the other core electrons are held. That cost less the 1s level's depth is set against its mean over eight O, or two atoms of that metal, drawn at random from the perfect cell, and the difference is added to the initial-state shift. So a cell's drawn atoms of one element have the same mean shift in every method, and the methods' agreement on the metals is partly by construction. The crystals were relaxed in r²SCAN in VASP, and then run likewise. In, Ga and Zn count as bonded to O within 2.65, 2.35 and 2.5 Å, and to H within 2.45, 2.2 and 2.25, and H to O within 1.3.", "film's_making": "The film is modelled by 7 cubic, periodic and stoichiometric cells of 174 atoms, with no surface and no hydrogen of their own. A learned potential cooled each from a melt, at 10 K/ps from 1,900 to 700 K, at no pressure. 1 more of this film's cells was dropped for beginning to crystallise. r²SCAN relaxed the cells to zero pressure, though a cube keeps a shear stress of about 1 GPa, and aged them: it put a vacancy (neutral, and +2) or a proton at each O, or a hydride beside each metal atom, relaxed, undid that and relaxed again, and kept any form that was over 0.04 eV lower with no O–O or metal–metal bond. A wider search can still find lower ones. A sputtered or ALD film isn't made so, and its structure may differ.", "known_errors": "An initial-state shift can have the wrong sign beside a defect: in our first 450 or so defects, r²SCAN's hole added 0.4 to 1.0 eV at a hydroxyl, and took 0.3 to 1.0 eV from a metal with trapped electrons, 0.2 ± 0.1 from a hydride's metal and 0.1 ± 0.2 from an O beside a vacancy. Beside a charged defect that was alone, with no free carriers, the shifts would be roughly 0.2 eV higher for each positive charge and lower for each negative one, which can be 100% of them, and that isn't added. The few drawn atoms leave the zero of the shifts with a hole unsure by about 0.04 eV, or 8% of a shift of 0.5 eV. In five defects' cells, a cutoff of 600 eV or four k-points moved r²SCAN's shifts by at most 0.01 eV, or 2% of their mean size. Between gases, such shifts were within about 5% of those of PySCF with all electrons, though each metal had only two or three gases. No larger cell was tried, and no second code has repeated a film.", "lab_check": "Against hydroxyls' measured O 1s shifts in eight crystalline hydroxides and oxyhydroxides, r²SCAN's were 14% (0.16 eV) off on average, mostly too small, which passes our bar of 25%. LAK's and HSE06's were 12% off. In amorphous InGaZnO₄, ZnGa₂O₄ and ZnAl₂O₄, seven separations of O 1s from a metal's line, less the same in that metal's own oxide, were 92% (0.23 eV) off in r²SCAN, which misses that bar, though the sources themselves scatter by 0.1 to 0.3 eV. The shifts of metal–metal bonds in GaSe and InSe had the right sign and were 33% too small, but are too few for a test. No shift at a vacancy or a hydride was checked.", "series": "XPS shifts: perfect cells of amorphous In–Ga–Zn oxide (In:Ga:Zn = 4:1:1)", "cell": {"name": "cell 5", "atoms": "In48 Ga12 Zn12 O102", "side_Å": 13.17, "film's_density_g/cm³": 6.37}, "atoms": [{"line": "In 3d of atom 11", "neighbours": "O at 2.09, 2.17, 2.18, 2.20, 2.24 and 2.30 Å; nearest metal Ga at 3.13 Å", "initial-state_shift_in_r²SCAN_eV": 0.1, "shift_with_the_hole_eV": {"r²SCAN": 0.09, "LAK": 0.09, "HSE06": 0.1}}, {"line": "In 3d of atom 17", "neighbours": "O at 2.08, 2.12, 2.15, 2.17, 2.35 and 2.39 Å; nearest metal In at 3.07 Å", "initial-state_shift_in_r²SCAN_eV": -0.14, "shift_with_the_hole_eV": {"r²SCAN": -0.13, "LAK": -0.14, "HSE06": -0.14}}, {"line": "Ga 2p of atom 50", "neighbours": "O at 1.82, 1.84, 1.85 and 1.88 Å; nearest metal In at 3.09 Å", "initial-state_shift_in_r²SCAN_eV": 0.05, "shift_with_the_hole_eV": {"r²SCAN": 0.08, "LAK": 0.05, "HSE06": 0.08}}, {"line": "Ga 2p of atom 56", "neighbours": "O at 1.91, 1.94, 1.97, 1.97 and 1.99 Å; nearest metal Zn at 3.00 Å", "initial-state_shift_in_r²SCAN_eV": 0.2, "shift_with_the_hole_eV": {"r²SCAN": 0.18, "LAK": 0.2, "HSE06": 0.17}}, {"line": "Zn 2p of atom 61", "neighbours": "O at 1.91, 2.02, 2.09, 2.10 and 2.37 Å; nearest metal In at 2.99 Å", "initial-state_shift_in_r²SCAN_eV": -0.23, "shift_with_the_hole_eV": {"r²SCAN": -0.2, "LAK": -0.18, "HSE06": -0.2}}, {"line": "Zn 2p of atom 71", "neighbours": "O at 1.91, 1.94, 1.96 and 2.08 Å; nearest metal In at 3.00 Å", "initial-state_shift_in_r²SCAN_eV": 0.13, "shift_with_the_hole_eV": {"r²SCAN": 0.09, "LAK": 0.07, "HSE06": 0.09}}, {"line": "O 1s of atom 91", "neighbours_(and_how_many_O_each_metal_has)": "Ga at 1.80 Å (4 O), In at 2.08 Å (5 O), In at 2.11 Å (6 O)", "initial-state_shift_in_r²SCAN_eV": 0.03, "shift_with_the_hole_eV": {"r²SCAN": 0.28, "LAK": 0.28, "HSE06": 0.27}}, {"line": "O 1s of atom 102", "neighbours_(and_how_many_O_each_metal_has)": "In at 2.12 Å (6 O), In at 2.14 Å (5 O), In at 2.17 Å (6 O), In at 2.29 Å (6 O)", "initial-state_shift_in_r²SCAN_eV": 0.16, "shift_with_the_hole_eV": {"r²SCAN": 0.13, "LAK": 0.13, "HSE06": 0.14}}, {"line": "O 1s of atom 123", "neighbours_(and_how_many_O_each_metal_has)": "Zn at 2.08 Å (5 O), In at 2.10 Å (6 O), In at 2.14 Å (6 O), In at 2.30 Å (6 O)", "initial-state_shift_in_r²SCAN_eV": -0.26, "shift_with_the_hole_eV": {"r²SCAN": -0.34, "LAK": -0.37, "HSE06": -0.38}}, {"line": "O 1s of atom 124", "neighbours_(and_how_many_O_each_metal_has)": "In at 2.13 Å (6 O), In at 2.27 Å (6 O), In at 2.28 Å (6 O), In at 2.35 Å (6 O)", "initial-state_shift_in_r²SCAN_eV": 0.21, "shift_with_the_hole_eV": {"r²SCAN": -0.01, "LAK": 0.01, "HSE06": -0.01}}, {"line": "O 1s of atom 140", "neighbours_(and_how_many_O_each_metal_has)": "In at 2.12 Å (6 O), In at 2.16 Å (6 O), In at 2.17 Å (6 O), In at 2.26 Å (5 O)", "initial-state_shift_in_r²SCAN_eV": 0.1, "shift_with_the_hole_eV": {"r²SCAN": 0.1, "LAK": 0.1, "HSE06": 0.11}}, {"line": "O 1s of atom 143", "neighbours_(and_how_many_O_each_metal_has)": "Ga at 1.93 Å (4 O), In at 2.11 Å (5 O), In at 2.13 Å (5 O), In at 2.24 Å (6 O)", "initial-state_shift_in_r²SCAN_eV": 0.86, "shift_with_the_hole_eV": {"r²SCAN": 0.92, "LAK": 0.93, "HSE06": 0.97}}, {"line": "O 1s of atom 149", "neighbours_(and_how_many_O_each_metal_has)": "Ga at 1.95 Å (5 O), In at 2.14 Å (5 O), In at 2.16 Å (6 O), In at 2.20 Å (6 O)", "initial-state_shift_in_r²SCAN_eV": 0.0, "shift_with_the_hole_eV": {"r²SCAN": 0.07, "LAK": 0.07, "HSE06": 0.07}}, {"line": "O 1s of atom 171", "neighbours_(and_how_many_O_each_metal_has)": "In at 2.09 Å (6 O), In at 2.10 Å (5 O), In at 2.11 Å (6 O)", "initial-state_shift_in_r²SCAN_eV": -0.35, "shift_with_the_hole_eV": {"r²SCAN": -0.39, "LAK": -0.39, "HSE06": -0.42}}], "initial-state_shifts_of_all_its_atoms_in_r²SCAN_eV": {"In": {"atoms": 48, "standard_deviation": 0.29, "least": -0.61, "most": 0.67, "mean_by_neighbours,_where_three_or_more_have_them": {"the 20 with 5 O": 0.08, "the 28 with 6 O": -0.06}}, "Ga": {"atoms": 12, "standard_deviation": 0.18, "least": -0.37, "most": 0.23, "mean_by_neighbours,_where_three_or_more_have_them": {"the 7 with 4 O": -0.04, "the 5 with 5 O": 0.06}}, "Zn": {"atoms": 12, "standard_deviation": 0.21, "least": -0.34, "most": 0.41, "mean_by_neighbours,_where_three_or_more_have_them": {"the 6 with 4 O": 0.07, "the 6 with 5 O": -0.07}}, "O": {"atoms": 102, "standard_deviation": 0.3, "least": -0.82, "most": 0.86, "mean_by_neighbours,_where_three_or_more_have_them": {"the 15 with In2Ga": -0.04, "the 11 with In2GaZn": 0.12, "the 4 with In2Zn": -0.34, "the 11 with In3": -0.3, "the 8 with In3Ga": 0.17, "the 18 with In3Zn": 0.04, "the 17 with In4": 0.07, "the 4 with InGaZn": -0.14}}}, "mean_binding_energy_of_O_1s_less_a_metal_line's,_less_the_same_in_its_crystalline_oxide_eV": {"In 3d, against In₂O₃": {"r²SCAN": -0.05, "LAK": -0.04, "HSE06": -0.05}, "Ga 2p, against β-Ga₂O₃": {"r²SCAN": -0.37, "LAK": -0.36, "HSE06": -0.35}, "Zn 2p, against ZnO": {"r²SCAN": -0.52, "LAK": -0.49, "HSE06": -0.46}}, "mean_seconds_for_one_hole_on_16_vCPUs,_with_the_last_two_starting_from_r²SCAN's_orbitals": {"the start in PBEsol": 256, "r²SCAN": 428, "LAK": 564, "HSE06": 2726}, "run_times": ["r²SCAN ground state, with core levels and field gradients, in VASP (174 atoms): 583 s on 16 vCPUs (AMD EPYC).", "single points with a core hole in r²SCAN, then LAK, then HSE06, in VASP, 14 runs (174 atoms): 2,385 to 5,297 s each on 16 vCPUs (AMD EPYC, Intel Xeon).", "LAK ground state, with core levels and field gradients, in VASP (174 atoms): 1,000 s on 16 vCPUs (AMD EPYC).", "HSE06 ground state, with core levels and field gradients, in VASP (174 atoms): 3,134 s on 16 vCPUs (AMD EPYC)."]}